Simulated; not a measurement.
{"formula": "ZrMnNiAl5", "space_group": "I4mm", "property": "magnetic ground state among collinear orders", "method": {"name": "r²SCAN", "program": "dft", "known_error": "On metals of V to Ni other than oxides and halides in our tests, it told rightly whether a magnet has a net moment or is an antiferromagnet in 82 of 96, made strong magnets' net moments 14% too large on average, and gave moments to 13 of 22 that have no magnetic order. Its competing phases and elements may have used any of our builds. Put on one zero, their energies agreed within 0.13 meV per atom in nine of ten, but about one magnetic run in fifty ended in another state."}, "notes": ["The moments are spins alone, and a site's is that within a sphere whose radius is about 0.4 of its atom's shortest bond.", "A label such as Al2 counts that element's sites, in the structure's order.", "Moments that are too large can reverse the polarisation's sign, as they do in iron.", "In our tests r²SCAN made most magnetic metals' net moments too large, a few by over half. A weak moment can be several times too large, and even a large one may not be real."], "caution": "Some of these results are doubtful; see the notes after them.", "structure": {"cell": {"a": 4.012, "c": 14.897}, "sites": [["Zr", "2a", 0, 0, 0], ["Mn", "2a", 0, 0, 0.241], ["Ni", "2a", 0, 0, 0.7574], ["Al", "2a", 0, 0, 0.4927], ["Al", "4b", 0, 0.5, 0.1405], ["Al", "4b", 0, 0.5, 0.3533]], "relaxed_in": "r²SCAN", "starting_structure": "a calculated one from the Open Quantum Materials Database"}, "values": {"magnetic_order": "ferromagnetic", "kind_of_order_is_decided_in_this_method": true, "net_moment_μB_per_formula_unit": 3.18, "magnetisation_T": 0.31, "site_moments_μB": {"Zr": 0.06, "Mn": 3.02, "Ni": 0.2, "Al2": -0.03}, "spin_polarisation_at_fermi_level_percent": -66, "list_of_orders": [{"order": "parallel spins", "energy_meV_per_magnetic_atom": 0}, {"order": "spins opposed in none of the Mn–Mn pairs at 4.02 Å and half at 7.97 Å", "energy_meV_per_magnetic_atom": 30}, {"order": "spins opposed in none of the Mn–Mn pairs at 4.02 Å and all at 7.97 Å", "energy_meV_per_magnetic_atom": 62}, {"order": "spins opposed in half of the Mn–Mn pairs at 4.02 Å and half at 7.97 Å", "energy_meV_per_magnetic_atom": 105}, {"order": "spins opposed in all of the Mn–Mn pairs at 4.02 Å and half at 7.97 Å", "energy_meV_per_magnetic_atom": 115}]}, "ground_state": {"method": "r²SCAN", "program": "dft", "energy_above_hull_meV_per_atom": 55}, "notes_on_the_results": {"notes": ["By their coarse meshes of k-points, the list's energies can be several meV off.", "The polarisation is averaged over about 0.1 eV, and is negative since it favours the minority spin.", "This is the lowest state found from five collinear starts. The list's distances and energies, per Mn, are from rougher runs with fewer k-points, on the structure relaxed from parallel spins. With the two compared states relaxed and with the full k-points, the best other state of short period (spins opposed in none of the pairs at 4.02 Å and all at 7.97 Å) lies 52 meV per Mn higher. An order that turns over less often, as with two layers up and two down, or unevenly, as with one spin in four, lies closer to parallel spins, at +21 meV per Mn with the full k-points, but isn't counted as the best other state."]}}